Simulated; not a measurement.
{"formula": "CsHgIrF6", "space_group": "P312", "property": "refractive index and optical absorption", "method": {"name": "r²SCAN with spin–orbit coupling, by independent particles, with the shift that would give HSE06's gap without the coupling, and without excitons, local fields or phonons", "program": "dft", "known_error": "In our tests it missed 15 measured gaps of compounds of Tl, Pb or Bi by 0.4 eV on average, mostly too low, and eight refractive indices were 4% too high."}, "notes": ["Each transition is smeared by 0.1 eV, which limits how well an onset is placed.", "The onsets share the error of HSE06's gap. We have no test on such crystals, and in our tests on nine compounds of Pd, Pt or Ir without moments, none an oxide, fluoride or chloride, HSE06 missed the measured gap by 0.3 eV on average, either way.", "The remaining notes are on the crystal's structure and ground state.", "In our tests on compounds of Rh, Ir, Pd, Pt or Au with oxygen or a halogen, the gap in r²SCAN was typically 30 to 50% narrower than HSE06's, which may itself be too wide.", "With spin–orbit coupling a gap in r²SCAN is usually too narrow, so it needn't be nearer the real one than the gap without."], "caution": "Some of these results are doubtful; see the notes after them.", "values": {"refractive_index_at_long_wavelengths": 1.74, "electronic_permittivity": 3.04, "refractive_index_at_589_nm": 2.21, "refractive_index_at_589_nm_by_polarisation": {"across c": 2.53, "along c": 1.56}, "birefringence_at_long_wavelengths": 0.304, "birefringence_at_589_nm": 0.97, "abbe_number": null, "onset_of_direct_absorption_at_1_per_μm_eV": 2.0, "onset_above_band_gap_eV": 0.17, "onset_of_direct_absorption_at_10_per_μm_eV": 2.23, "direct_absorption_at_589_nm_per_μm": 5.0, "efficiency_of_an_ideal_solar_cell_0.5_μm_thick_by_direct_absorption_percent": 19.8}, "structure": {"cell": {"a": 5.979, "c": 6.121}, "sites": [["Cs", "1a", 0, 0, 0], ["Hg", "1d", "1/3", "2/3", 0.5], ["Ir", "1f", "2/3", "1/3", 0.5], ["F", "6l", 0.3884, 0.0452, 0.6718]], "relaxed_in": "r²SCAN", "starting_structure": "a calculated one from the Alexandria database"}, "ground_state": {"method": "r²SCAN", "program": "dft", "energy_above_hull_meV_per_atom": 55, "magnetic_order": "none"}, "notes_on_the_results": {"notes": ["Every transition is moved up by 1.10 eV, which without the coupling would make the least direct gap 2.31 eV, as in HSE06. The coupling narrows r²SCAN's least direct gap by 0.31 eV, to 0.90 eV, which the shift makes 2.00 eV. It narrows r²SCAN's band gap by 0.40 eV, and the same change turns the 2.23 eV in HSE06 into 1.83 eV.", "Some polarisation reaches 1 per μm at 2.00 eV, but from 3.54 to 4.12 eV none does, and only at 5.65 eV do they all. By axis, it is first reached at 2.00 eV across c and 5.50 eV along c. In between, the strongest absorption falls back to 0.00 per μm, at 3.76 eV.", "Up to 9 eV, the mean ε₂, smoothed by 0.1 eV, has peaks of 3.6 at 2.4 eV, 2.2 at 3.2 eV and 1.8 at 7.0 eV.", "Light of 589 nm lies above the direct gap, so the index there is the real part of a complex one, which we haven't tested and which can change fast with the wavelength. The mean index doesn't rise from 656 nm to 486, where it is 2.03 and 1.52, so it has no Abbe number.", "The mean indices, the absorption, its onsets and the efficiency are from n and k averaged over the three principal polarisations, whose permittivities are the eigenvalues of the complex tensor. The electronic permittivity is the mean of those eigenvalues in the static limit, and so needn't be the mean index squared. At 589 nm the three polarisations have indices of 1.56, 2.53 and 2.53, and coefficients 4πk/λ of 0.17, 7.5 and 7.5 per μm. Where the polarisations differ much, a real film or powder can be far from their mean, depending on its grains' size and orientation.", "Sunlight (AM1.5G) offers 18.7 mA/cm² above the band gap of 1.83 eV, of which a film 500 nm thick on a mirror, with no reflection at its front, absorbs 14.1 by direct transitions. With only the radiative loss of a perfect absorber with that gap, a film's efficiency would be 19.8%. That is as uncertain as the absorption near the edge.", "Without the coupling, by the same functional and shift, absorption would reach 1 per μm at 2.31 eV, which is 0.08 eV above its band gap of 2.23 eV; the index at 589 nm would be 1.97; a film's efficiency would be 13.4%.", "The shift exceeds the unshifted direct gap with the coupling, so the strength of the absorption near the edge is uncertain."]}, "run_times": {"this_property": ["r²SCAN single point (9 atoms, 294 k-points): 24 s on 4 vCPUs (Intel Xeon).", "HSE06 single point (9 atoms, 96 k-points): 15 s on 16 vCPUs (Intel Xeon).", "r²SCAN+SOC single point with band energies (9 atoms, 4×4×4 k-mesh, with a search for the band edges over many further k-points): 12 s on 16 vCPUs (Intel Xeon).", "r²SCAN+SOC single point with independent-particle optics (9 atoms, 7×7×7 k-mesh, 21×21×21 k-mesh for the optics, 172 bands): 16 min on 16 vCPUs (Intel Xeon).", "r²SCAN single point with independent-particle optics (9 atoms, 7×7×7 k-mesh, 21×21×21 k-mesh for the optics, 86 bands): 2.6 min on 16 vCPUs (Intel Xeon).", "r²SCAN single point with independent-particle optics (9 atoms, 5×5×5 k-mesh, 86 bands, k·p interpolation between the k-points): 63 s on 4 vCPUs (Intel Xeon).", "Together these used 5.2 vCPU-hours."]}}